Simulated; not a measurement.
{"material": "amorphous Ta₆₇Hf₂₃Zr₁₀ oxide", "family": "optical oxide films and glasses", "design": {"base": "Ta", "second": "Zr", "second_percent": 10, "third": "Hf", "third_percent": 23, "fourth": null, "fourth_percent": 0}, "nominal_atomic_percent": {"Hf": 6.9, "O": 70.01, "Ta": 20.09, "Zr": 3.0}, "method": "One cell of this glass, which learned potentials quenched from the melt and DFT then relaxed. One cell's values scatter about the glass's. Springs kept the hot anions from pairing. So fast a quench leaves more disorder than a real glass has, and the composition may really crystallise or unmix. VASP then calculated the cells in r²SCAN+rVV10 at one k-point, without spin. A cell counts as relaxed if no force is over 0.15 eV/Å. A learned potential proposes how the ions follow a strain or a field, and directions in which it slides are pinned. That can leave one cell's modulus a fifth too high. The moduli are Voigt's averages, an upper bound. Neighbours are counted within 1.32 times the cation's usual distance to its three nearest anions, and their means are over the cations. The mean bond length averages each kind of bond's median. The formation energy is from the elements' crystals and molecules, whose runs had their own cutoff and k-meshes, with no correction. The electrons' responses are plain r²SCAN's. The spectrum is of independent electrons on a finer mesh, with the empty bands raised by HSE06's shift. Tauc's line is fitted where α is 30,000 to 200,000 per cm, and no gap is given where it ends well below the cells' lowest transitions. The index is at 633 nm, from ε∞ in a finite field, with that spectrum's dispersion.", "check_against_measurements": {"summary": "Against measurements on dense films and bulk glasses of oxides and oxynitrides, this method's mean error, and its root-mean-square error in a change, were: density 1% low and 5% (45 cases); Young's modulus 18% low and 21% (29 cases); index 1% high and 3% (34 cases); dielectric constant κ 3% low and 37% (76 cases); Tauc gap 13% low and 23% (31 cases, and 1 with no value). Over amorphous materials of all sorts, they were 1% high and 2% for 50 bond lengths, and 1% high and 13% for 53 coordination numbers. No formation energy or thermal conductivity was compared.", "properties": {"density": {"bar": "met", "least_change_taken_as_resolved": "12%"}, "Young's modulus": {"bar": "missed, with an error in a change of 21% (23% among films), against a bar of 11% and 64% for predicting no change", "least_change_taken_as_resolved": "26%"}, "refractive index": {"bar": "missed, with an error in a change of 4.1% among films, against a bar of 3.5% and 19% for predicting no change", "least_change_taken_as_resolved": "7%"}, "dielectric constant κ": {"bar": "missed, with an error in a change of 37% (45% among films), against a bar of 15% and 90% for predicting no change", "least_change_taken_as_resolved": "57%"}, "Tauc gap": {"bar": "missed, with an error in a change of 23%, against a bar of 9% and 39% for predicting no change", "least_change_taken_as_resolved": "26%"}, "mean bond length": {"bar": "missed, with an error in a change of 2.7% among films, against a bar of 2% and 22% for predicting no change", "least_change_taken_as_resolved": "4%"}, "mean coordination number": {"bar": "missed, with an error in a change of 13% (15% among films), against a bar of 10% and 69% for predicting no change", "least_change_taken_as_resolved": "17%"}}}, "atoms_in_the_cell": {"Hf": 7, "O": 70, "Ta": 20, "Zr": 3}, "density_g_per_cm3": 7.825, "youngs_modulus_gpa": 97.611, "mean_coordination": 5.867, "mean_bond_length_angstrom": 2.029, "formation_energy_ev_per_atom": -3.221, "static_dielectric_constant": 17.383, "refractive_index": 2.099, "tauc_gap_ev": 4.799, "bulk_modulus_gpa": 90.733, "shear_modulus_gpa": 36.954, "electronic_dielectric_constant": 4.239, "hse06_gap_between_levels_at_gamma_ev": 4.56, "failures": [], "structure_from_the_learned_potential": {"cubic_cell_side_angstrom": 11.001, "positions_angstrom": {"Hf": [[8.289, 3.902, 4.579], [1.633, 2.037, 1.912], [10.573, 8.179, 9.122], [3.086, 8.588, 7.424], [5.193, 0.263, 0.072], [0.367, 4.899, 10.501], [1.499, 10.341, 10.215]], "O": [[0.362, 6.273, 8.806], [3.16, 3.399, 1.801], [3.707, 7.831, 2.816], [6.276, 1.751, 10.081], [3.802, 2.338, 8.081], [3.652, 1.669, 10.87], [10.351, 9.463, 7.649], [0.043, 3.924, 7.455], [4.636, 10.036, 4.555], [1.187, 2.996, 0.059], [6.273, 6.328, 4.375], [7.034, 10.632, 1.009], [5.746, 1.47, 2.009], [7.759, 8.371, 10.713], [8.649, 7.271, 8.78], [3.773, 10.526, 7.326], [10.981, 1.105, 2.897], [9.664, 8.277, 2.0], [8.7, 5.939, 3.681], [10.317, 4.591, 1.367], [3.969, 4.792, 10.583], [7.366, 3.86, 8.299], [3.503, 10.054, 10.631], [9.095, 2.118, 8.934], [10.648, 9.547, 10.576], [1.601, 9.129, 6.22], [1.324, 2.957, 3.828], [0.353, 9.636, 3.892], [1.622, 8.939, 1.209], [8.375, 2.077, 0.852], [8.049, 6.352, 1.282], [4.867, 4.958, 7.98], [6.739, 0.455, 4.043], [5.101, 5.684, 1.813], [2.726, 5.367, 3.401], [1.55, 1.006, 9.075], [0.699, 6.167, 5.949], [7.37, 9.46, 7.409], [10.401, 4.041, 4.576], [0.401, 0.778, 5.696], [7.118, 4.003, 2.902], [4.865, 8.063, 8.515], [6.776, 6.819, 6.957], [9.115, 2.485, 6.046], [8.567, 5.09, 6.365], [7.215, 4.467, 10.874], [6.044, 10.018, 9.699], [6.299, 0.853, 6.78], [3.939, 7.629, 5.89], [4.654, 10.148, 1.838], [9.754, 8.192, 5.473], [0.374, 6.308, 3.328], [6.589, 8.071, 2.434], [1.889, 4.223, 9.074], [1.62, 8.766, 8.935], [1.675, 5.806, 0.718], [7.008, 8.782, 4.936], [6.45, 3.817, 5.57], [4.197, 1.615, 5.031], [9.049, 10.82, 5.5], [2.896, 6.544, 8.196], [10.11, 6.679, 10.987], [6.376, 6.528, 9.695], [1.045, 0.407, 0.865], [2.344, 4.335, 6.031], [2.941, 0.836, 2.796], [9.404, 4.598, 9.617], [3.916, 7.331, 0.023], [8.811, 2.119, 3.618], [8.887, 10.559, 2.392]], "Ta": [[4.459, 1.133, 6.813], [10.917, 9.756, 5.819], [7.884, 8.956, 1.476], [4.422, 6.185, 9.444], [10.022, 6.262, 2.112], [6.728, 5.783, 2.605], [3.264, 5.168, 1.524], [6.458, 4.945, 7.037], [7.315, 10.498, 5.744], [1.508, 5.348, 7.456], [7.678, 1.102, 2.337], [3.451, 8.729, 1.19], [10.684, 2.01, 4.516], [7.748, 2.798, 10.202], [9.292, 3.481, 7.627], [2.536, 2.457, 9.631], [8.273, 6.069, 10.309], [4.642, 0.533, 3.43], [6.709, 8.501, 8.885], [1.27, 4.923, 4.507]], "Zr": [[10.965, 10.054, 2.081], [4.977, 8.045, 4.357], [8.204, 7.121, 5.463]]}}, "structure_relaxed_by_dft": {"cubic_cell_side_angstrom": 10.994, "positions_angstrom": {"Hf": [[8.284, 3.887, 4.566], [1.636, 2.049, 1.903], [10.571, 8.182, 9.131], [3.091, 8.592, 7.438], [5.187, 0.251, 0.071], [0.363, 4.89, 10.492], [1.502, 10.357, 10.201]], "O": [[0.351, 6.275, 8.804], [3.146, 3.437, 1.794], [3.729, 7.782, 2.791], [6.242, 1.752, 10.081], [3.836, 2.342, 8.109], [3.627, 1.65, 10.917], [10.354, 9.47, 7.652], [0.023, 3.936, 7.443], [4.631, 10.023, 4.547], [1.18, 3.0, 0.057], [6.256, 6.296, 4.387], [7.014, 10.617, 1.022], [5.739, 1.47, 2.008], [7.744, 8.352, 10.697], [8.651, 7.27, 8.767], [3.801, 10.517, 7.325], [10.991, 1.1, 2.894], [9.664, 8.274, 2.005], [8.693, 5.936, 3.677], [10.304, 4.579, 1.366], [3.926, 4.763, 10.549], [7.343, 3.868, 8.294], [3.504, 10.031, 10.613], [9.058, 2.111, 8.923], [10.643, 9.552, 10.583], [1.616, 9.129, 6.225], [1.315, 2.981, 3.8], [0.353, 9.64, 3.898], [1.617, 8.93, 1.224], [8.365, 2.075, 0.846], [8.056, 6.359, 1.279], [4.853, 4.954, 7.95], [6.736, 0.444, 4.036], [5.122, 5.651, 1.775], [2.736, 5.384, 3.412], [1.573, 1.025, 9.065], [0.693, 6.179, 5.946], [7.377, 9.458, 7.4], [10.393, 4.041, 4.594], [0.419, 0.781, 5.701], [7.117, 3.988, 2.895], [4.853, 8.056, 8.53], [6.772, 6.833, 6.966], [9.107, 2.47, 6.03], [8.542, 5.079, 6.358], [7.207, 4.473, 10.874], [6.05, 10.008, 9.695], [6.318, 0.864, 6.775], [3.947, 7.623, 5.905], [4.641, 10.137, 1.838], [9.744, 8.203, 5.476], [0.378, 6.301, 3.333], [6.595, 8.048, 2.452], [1.862, 4.216, 9.062], [1.621, 8.76, 8.938], [1.651, 5.819, 0.723], [7.006, 8.776, 4.933], [6.459, 3.772, 5.564], [4.218, 1.627, 5.027], [9.062, 10.822, 5.478], [2.886, 6.538, 8.199], [10.106, 6.675, 10.977], [6.371, 6.512, 9.677], [1.058, 0.416, 0.857], [2.336, 4.326, 6.037], [2.929, 0.843, 2.801], [9.401, 4.594, 9.612], [3.906, 7.289, 0.031], [8.815, 2.115, 3.607], [8.888, 10.551, 2.374]], "Ta": [[4.477, 1.146, 6.817], [10.925, 9.766, 5.822], [7.886, 8.94, 1.476], [4.409, 6.173, 9.426], [10.027, 6.261, 2.103], [6.731, 5.775, 2.603], [3.257, 5.21, 1.529], [6.441, 4.946, 7.004], [7.323, 10.497, 5.739], [1.49, 5.349, 7.452], [7.672, 1.097, 2.336], [3.443, 8.716, 1.182], [10.681, 2.01, 4.516], [7.726, 2.794, 10.193], [9.266, 3.48, 7.612], [2.565, 2.474, 9.641], [8.265, 6.065, 10.301], [4.635, 0.542, 3.43], [6.713, 8.486, 8.87], [1.272, 4.923, 4.506]], "Zr": [[10.966, 10.061, 2.079], [4.974, 8.036, 4.361], [8.206, 7.12, 5.462]]}}, "run_times": ["melt and quench on the learned potential PET-MAD-S 1.6 (with VASP's single points, to correct its pressure), 6 runs (100 atoms): 5,011 to 5,601 s each on 4 vCPUs (AMD EPYC, Intel Xeon).", "r²SCAN+rVV10 relaxation in VASP, 6 runs (100 atoms): 462 to 1,705 s each on 16 vCPUs (AMD EPYC, Intel Xeon).", "r²SCAN response to a field in VASP, 4 runs (100 atoms): 1,477 to 3,371 s each on 16 vCPUs (AMD EPYC, Intel Xeon).", "r²SCAN+rVV10 force constants in VASP, 4 runs (100 atoms): 641 to 1,548 s each on 16 vCPUs (AMD EPYC, Intel Xeon).", "r²SCAN+rVV10 elastic constants in VASP, 6 runs (100 atoms): 552 to 1,549 s each on 16 vCPUs (AMD EPYC, Intel Xeon).", "HSE06 levels in VASP, 4 runs (100 atoms): 129 to 408 s each on 16 vCPUs (AMD EPYC).", "r²SCAN optical spectrum in VASP, 4 runs (100 atoms): 709 to 1,278 s each on 16 vCPUs (AMD EPYC, Intel Xeon)."]}